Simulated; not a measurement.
{"material": "amorphous Si₇₈P₂₂ oxide", "family": "silicate glasses and oxynitrides", "design": {"base": "Si", "second": "P", "second_percent": 22, "third": null, "third_percent": 0, "fourth": null, "fourth_percent": 0, "nitrogen": 0}, "nominal_atomic_percent": {"O": 67.85, "P": 7.07, "Si": 25.08}, "method": "One cell of this glass, which learned potentials quenched from the melt and DFT then relaxed. One cell's values scatter about the glass's. Springs kept the hot anions from pairing. So fast a quench leaves more disorder than a real glass has, and the composition may really crystallise or unmix. VASP then calculated the cells in r²SCAN+rVV10 at one k-point, without spin. A cell counts as relaxed if no force is over 0.15 eV/Å. A learned potential proposes how the ions follow a strain or a field, and directions in which it slides are pinned. That can leave one cell's modulus a fifth too high. The moduli are Voigt's averages, an upper bound. Neighbours are counted within 1.32 times the cation's usual distance to its three nearest anions, and their means are over the cations. The mean bond length averages each kind of bond's median. The formation energy is from the elements' crystals and molecules, whose runs had their own cutoff and k-meshes, with no correction. The electrons' responses are plain r²SCAN's. The spectrum is of independent electrons on a finer mesh, with the empty bands raised by HSE06's shift. Tauc's line is fitted where α is 30,000 to 200,000 per cm, and no gap is given where it ends well below the cells' lowest transitions. The index is at 633 nm, from ε∞ in a finite field, with that spectrum's dispersion.", "check_against_measurements": {"summary": "Against measurements on dense films and bulk glasses of oxides and oxynitrides, this method's mean error, and its root-mean-square error in a change, were: density 1% low and 5% (45 cases); Young's modulus 18% low and 21% (29 cases); index 1% high and 3% (34 cases); dielectric constant κ 3% low and 37% (76 cases); Tauc gap 13% low and 23% (31 cases, and 1 with no value). Over amorphous materials of all sorts, they were 1% high and 2% for 50 bond lengths, and 1% high and 13% for 53 coordination numbers. No formation energy or thermal conductivity was compared.", "properties": {"density": {"bar": "met", "least_change_taken_as_resolved": "12%"}, "Young's modulus": {"bar": "missed, with an error in a change of 21% (23% among films), against a bar of 11% and 64% for predicting no change", "least_change_taken_as_resolved": "26%"}, "refractive index": {"bar": "missed, with an error in a change of 4.1% among films, against a bar of 3.5% and 19% for predicting no change", "least_change_taken_as_resolved": "7%"}, "dielectric constant κ": {"bar": "missed, with an error in a change of 37% (45% among films), against a bar of 15% and 90% for predicting no change", "least_change_taken_as_resolved": "57%"}, "Tauc gap": {"bar": "missed, with an error in a change of 23%, against a bar of 9% and 39% for predicting no change", "least_change_taken_as_resolved": "26%"}, "mean bond length": {"bar": "missed, with an error in a change of 2.7% among films, against a bar of 2% and 22% for predicting no change", "least_change_taken_as_resolved": "4%"}, "mean coordination number": {"bar": "missed, with an error in a change of 13% (15% among films), against a bar of 10% and 69% for predicting no change", "least_change_taken_as_resolved": "17%"}}}, "atoms_in_the_cell": {"O": 67, "P": 6, "Si": 26}, "density_g_per_cm3": 2.156, "youngs_modulus_gpa": 55.48, "mean_coordination": 4.0, "mean_bond_length_angstrom": 1.609, "formation_energy_ev_per_atom": -2.819, "static_dielectric_constant": 3.689, "refractive_index": 1.448, "tauc_gap_ev": 7.987, "bulk_modulus_gpa": 31.557, "shear_modulus_gpa": 22.983, "electronic_dielectric_constant": 2.076, "hse06_gap_between_levels_at_gamma_ev": 5.726, "failures": [], "structure_from_the_learned_potential": {"cubic_cell_side_angstrom": 11.497, "positions_angstrom": {"O": [[6.18, 10.604, 4.902], [7.357, 9.464, 7.865], [5.109, 11.468, 0.238], [1.389, 4.413, 7.554], [0.255, 7.963, 8.523], [11.489, 10.52, 8.906], [2.872, 8.304, 3.745], [9.787, 0.906, 7.971], [7.259, 5.281, 11.236], [3.07, 7.754, 6.416], [4.88, 8.497, 8.149], [5.279, 8.177, 4.996], [9.821, 4.956, 11.235], [2.025, 1.786, 5.723], [2.113, 10.627, 1.427], [0.341, 0.021, 6.558], [4.634, 5.53, 3.997], [1.117, 9.137, 10.833], [9.243, 7.6, 7.577], [5.971, 10.258, 9.839], [8.381, 7.891, 0.924], [6.082, 3.142, 8.145], [6.207, 3.979, 5.431], [7.381, 7.661, 10.019], [3.968, 9.252, 11.056], [0.678, 4.623, 9.996], [2.472, 6.324, 2.392], [10.887, 3.168, 8.573], [7.91, 8.641, 5.492], [0.632, 7.115, 4.043], [2.794, 1.193, 11.461], [8.464, 10.383, 1.696], [10.104, 1.829, 2.434], [8.183, 3.321, 9.788], [6.233, 9.346, 0.667], [2.998, 5.68, 11.352], [9.916, 7.311, 10.152], [0.872, 1.339, 1.793], [2.398, 9.288, 8.503], [3.405, 1.359, 2.478], [3.683, 3.513, 5.179], [0.737, 4.977, 0.996], [4.668, 1.671, 9.696], [10.85, 2.4, 6.09], [3.638, 10.13, 5.429], [8.454, 3.02, 0.822], [4.977, 2.504, 0.712], [4.436, 1.125, 5.473], [7.282, 5.415, 8.586], [5.217, 3.177, 3.252], [9.508, 0.661, 0.099], [0.495, 3.287, 3.435], [9.084, 9.707, 10.731], [8.586, 3.264, 7.269], [1.177, 8.296, 1.862], [5.276, 10.985, 7.367], [3.643, 2.396, 7.458], [3.031, 3.868, 1.781], [11.006, 2.768, 0.102], [3.001, 6.708, 8.863], [11.022, 10.2, 1.059], [10.69, 5.578, 8.236], [9.728, 10.024, 6.895], [5.199, 6.314, 10.087], [3.894, 4.2, 9.343], [6.977, 8.731, 3.095], [0.161, 0.868, 4.102]], "P": [[5.129, 4.241, 4.476], [1.686, 7.466, 3.11], [3.466, 2.238, 5.946], [0.278, 4.461, 8.485], [5.213, 9.995, 11.19], [0.075, 1.971, 2.976]], "Si": [[4.897, 11.071, 5.79], [2.324, 5.205, 1.247], [4.399, 1.356, 11.232], [9.562, 10.609, 0.514], [2.32, 0.718, 1.446], [6.767, 6.167, 9.949], [6.598, 9.028, 4.626], [10.387, 7.131, 8.608], [1.009, 9.565, 0.888], [3.321, 8.041, 7.997], [9.957, 2.434, 7.45], [3.72, 5.716, 9.918], [3.695, 8.509, 5.133], [4.17, 2.785, 2.105], [10.686, 11.087, 7.619], [5.848, 9.771, 8.292], [8.403, 4.154, 11.164], [9.752, 2.053, 0.848], [8.704, 8.121, 10.831], [11.308, 4.341, 11.362], [0.465, 1.322, 5.636], [4.597, 2.923, 8.682], [7.512, 9.076, 1.649], [7.526, 3.81, 8.372], [8.555, 8.918, 6.941], [0.957, 9.245, 9.23]]}}, "structure_relaxed_by_dft": {"cubic_cell_side_angstrom": 11.526, "positions_angstrom": {"O": [[6.172, 10.616, 4.928], [7.342, 9.469, 7.878], [5.01, 11.497, 0.164], [1.366, 4.483, 7.577], [0.238, 7.966, 8.563], [11.5, 10.528, 8.939], [2.876, 8.298, 3.772], [9.824, 0.917, 8.025], [7.307, 5.323, 11.269], [3.064, 7.758, 6.444], [4.872, 8.518, 8.172], [5.281, 8.187, 5.032], [9.88, 5.001, 11.305], [2.015, 1.75, 5.819], [2.142, 10.671, 1.378], [0.308, 11.517, 6.578], [4.73, 5.51, 4.076], [1.128, 9.138, 10.855], [9.248, 7.625, 7.607], [5.965, 10.277, 9.862], [8.357, 7.928, 0.927], [6.134, 3.182, 8.264], [6.068, 3.759, 5.507], [7.373, 7.713, 10.053], [4.031, 9.185, 11.117], [0.678, 4.639, 10.022], [2.538, 6.366, 2.355], [10.934, 3.184, 8.588], [7.918, 8.658, 5.505], [0.655, 7.07, 3.981], [2.742, 1.252, 11.457], [8.538, 10.39, 1.752], [10.178, 1.899, 2.47], [8.27, 3.367, 9.839], [6.283, 9.504, 0.685], [3.029, 5.689, 11.366], [9.901, 7.344, 10.186], [0.887, 1.339, 1.821], [2.384, 9.308, 8.519], [3.446, 1.363, 2.43], [3.6, 3.416, 4.984], [0.781, 4.988, 1.003], [4.58, 1.675, 9.635], [10.871, 2.384, 6.115], [3.628, 10.129, 5.453], [8.5, 3.058, 0.848], [4.974, 2.506, 0.627], [4.402, 1.086, 5.469], [7.362, 5.452, 8.624], [5.274, 3.201, 3.179], [9.551, 0.676, 0.169], [0.594, 3.268, 3.489], [9.105, 9.754, 10.791], [8.619, 3.272, 7.311], [1.231, 8.336, 1.869], [5.26, 11.008, 7.391], [3.73, 2.532, 7.36], [3.075, 3.885, 1.769], [11.049, 2.793, 0.116], [2.999, 6.74, 8.903], [11.08, 10.22, 1.054], [10.68, 5.588, 8.305], [9.704, 10.065, 6.948], [5.23, 6.294, 10.074], [3.873, 4.217, 9.341], [6.952, 8.771, 3.104], [0.181, 0.864, 4.121]], "P": [[5.108, 4.159, 4.475], [1.721, 7.468, 3.088], [3.457, 2.228, 5.898], [0.264, 4.492, 8.516], [5.218, 10.02, 11.214], [0.12, 1.982, 3.011]], "Si": [[4.884, 11.078, 5.812], [2.368, 5.22, 1.237], [4.345, 1.373, 11.18], [9.61, 10.643, 0.551], [2.327, 0.736, 1.42], [6.804, 6.198, 9.976], [6.598, 9.042, 4.646], [10.386, 7.151, 8.644], [1.039, 9.589, 0.878], [3.314, 8.061, 8.024], [9.992, 2.438, 7.482], [3.737, 5.731, 9.927], [3.691, 8.507, 5.161], [4.212, 2.789, 2.05], [10.692, 11.11, 7.66], [5.841, 9.792, 8.316], [8.46, 4.201, 11.223], [9.798, 2.089, 0.883], [8.7, 8.169, 10.87], [11.361, 4.366, 11.405], [0.455, 1.3, 5.668], [4.609, 2.968, 8.665], [7.527, 9.126, 1.673], [7.588, 3.84, 8.431], [8.553, 8.936, 6.964], [0.946, 9.254, 9.255]]}}, "run_times": ["melt and quench on the learned potential PET-MAD-S 1.6, 6 runs (96 to 103 atoms): 3,250 to 7,016 s each on 4 vCPUs (AMD EPYC, Intel Xeon).", "r²SCAN+rVV10 relaxation in VASP, 6 runs (96 to 103 atoms): 324 to 518 s each on 16 vCPUs (AMD EPYC, Intel Xeon).", "r²SCAN response to a field in VASP, 4 runs (96 to 103 atoms): 623 to 1,949 s each on 16 vCPUs (AMD EPYC, Intel Xeon).", "r²SCAN response to a field in VASP (again, by damped steps, as the Born charges had missed their sum rule), 3 runs (99 to 103 atoms): 948 to 2,749 s each on 16 vCPUs (AMD EPYC, Intel Xeon).", "r²SCAN+rVV10 force constants in VASP, 4 runs (96 to 103 atoms): 485 to 705 s each on 16 vCPUs (AMD EPYC, Intel Xeon).", "r²SCAN+rVV10 elastic constants in VASP, 6 runs (96 to 103 atoms): 597 to 1,178 s each on 16 vCPUs (AMD EPYC).", "HSE06 levels in VASP, 4 runs (96 to 103 atoms): 113 to 207 s each on 16 vCPUs (AMD EPYC, Intel Xeon).", "r²SCAN optical spectrum in VASP, 4 runs (96 to 103 atoms): 426 to 812 s each on 16 vCPUs (AMD EPYC, Intel Xeon)."]}